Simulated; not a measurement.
{"formula": "Ba2ScNpO6", "space_group": "Fm-3m", "property": "band gap", "method": {"name": "HSE06, without phonons or spin–orbit coupling", "program": "dft", "known_error": "We have no test on such magnets, and in our tests on four magnetic dioxides of actinides HSE06 missed the measured gap by 0.3 eV on average."}, "notes": ["Whether the gap is direct is judged in the zone of the magnetic cell, which is twice as large as the crystal's primitive cell and folds its bands.", "Spin–orbit coupling, which is left out, splits a partly filled f shell, and may change this gap markedly.", "The remaining notes are on the crystal's structure and ground state.", "A partly filled 5f shell has several states in r²SCAN, and a calculation can end in one that is up to 0.1 eV per atom above the lowest, with another gap and another ranking of the magnetic orders.", "The ground state's moments on neptunium are the spins alone, without the orbital moments that spin–orbit coupling brings. The real moments on neptunium, and their order, may be quite different, or they may vanish.", "r²SCAN puts the filled 5f levels of neptunium too high and the empty ones too low, so the real gap may be much wider than r²SCAN's, as it was by 1.5 to 2 eV in our tests of three dioxides.", "r²SCAN can choose the wrong magnetic order, or give one to a crystal that really has none."], "caution": "The crystal's structure or ground state is in some doubt; see the notes after the results.", "structure": {"cell": {"a": 8.487}, "sites": [["Ba", "8c", 0.25, 0.25, 0.25], ["Sc", "4a", 0, 0, 0], ["Np", "4b", 0.5, 0.5, 0.5], ["O", "24e", 0.2484, 0, 0]], "relaxed_in": "r²SCAN", "starting_structure": "a guess, made by putting other elements into another crystal's structure, and relaxing or resizing it with learned potentials"}, "values": {"band_gap_eV": 2.96, "gap_type": "indirect, but nearly direct", "least_direct_gap_eV": 2.97, "band_gap_with_spin_orbit_eV": null}, "ground_state": {"method": "r²SCAN", "program": "dft", "energy_above_hull_meV_per_atom": 0, "band_gap_eV": 1.0, "band_gap_with_spin_orbit_eV": 0.84, "magnetic_order": "antiferromagnetic"}, "notes_on_the_results": {"notes": ["HSE06 with spin–orbit coupling isn't set up here for magnets. The change that the coupling makes in r²SCAN would leave a gap of 2.79 eV, but what it does to this partly filled shell there needn't hold in HSE06.", "The remaining notes are on the crystal's structure and ground state.", "In its magnetic order, a distortion strains the crystal by up to 0.4% and shifts atoms by up to 0.01 Å, which is averaged out in the structure that is given."]}, "run_times": {"this_property": ["HSE06 single point with band energies, 2 runs (20 atoms, 36 k-points, bands at 3 k-points, spin-polarised): 5.0 to 18 min each on 16 vCPUs (Intel Xeon).", "PBEsol+U single point, 2 runs (20 atoms, 16 k-points, spin-polarised): 22 to 28 s each on 4 vCPUs (Intel Xeon).", "PBEsol+U search for the lowest filling of the orbitals (20 atoms, 16 k-points, spin-polarised, light settings): 5.1 min on 4 vCPUs (Intel Xeon).", "Together these used 6.5 vCPU-hours."]}}